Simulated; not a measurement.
{"formula": "HoPO4", "space_group": "I4_1/amd", "property": "the elastic constants, and the bulk, shear and Young's moduli", "method": {"name": "small strains, starting from the crystal as relaxed in revTPSS", "program": "VASP 6.6.1", "run_in": "revTPSS", "as_run": ["VASP strained the relaxed crystal, in revTPSS."], "by_quantity": ["bulk modulus: revTPSS, Hill's mean"], "in_general": "The cell is strained slightly along each independent direction, its atoms are relaxed, and the elastic constants are read from the stresses, in the ground state's own method and magnetic order. The moduli are Hill's means for a dense polycrystal at 0 K. They say how a perfect crystal gives at first, and nothing of when it yields or breaks. Our DFT code, VASP or ABINIT gives the forces and stresses, and our own scripts fit the constants to them. Outside our DFT code they also relax the atoms, and they correct VASP's stress for its cutoff.", "caveats": ["Our PAW files hold the 4f electrons of Ho in the core, as those of a trivalent ion, so its 4f moments and levels are left out unless a method treats that shell by name."]}, "notes": ["VASP strained the relaxed crystal, in revTPSS."], "caution": "Some of these results are doubtful; see the notes after them.", "structure": {"origin_choice": 2, "cell": {"a": 6.894, "c": 5.999}, "sites": [["Ho", "4a", 0, 0.75, 0.125], ["P", "4b", 0, 0.25, 0.375], ["O", "16h", 0, 0.0745, 0.2139]], "relaxed_in": "revTPSS", "starting_structure": "a measured one from the Crystallography Open Database"}, "values": {"bulk_modulus_in_GPa": 146, "shear_modulus_in_GPa": 64, "Young's_modulus_in_GPa": 168}, "notes_on_the_results": {"notes": ["Elastic constants in GPa (atoms relaxed under strains of about 1%, x along a and y in the plane of a and b): C₁₁ = 270, C₁₂ = 29.3, C₁₃ = 97.1, C₃₃ = 368, C₄₄ = 75.5, C₆₆ = 17.5.", "A polycrystal, by Hill's mean: bulk modulus 146 GPa, shear modulus 64.2 GPa, Young's modulus 168 GPa, Poisson's ratio 0.31. The crystal is so anisotropic that the mean is only a rough guide, since Reuss's and Voigt's bounds put the shear modulus between 49.0 and 79.3 GPa."]}, "run_times": {"this_calculation": ["The learned potential PET-OMat, finite-difference Hessian to precondition DFT's relaxation, 4 runs (12 atoms): 11 to 13 s each on 4 vCPUs, summing to 48 s.", "VASP, revTPSS relaxation in a fixed cell for the elastic constants, 4 runs (12 atoms, 5×5×5 k-mesh): from 91 s (2 steps) to 3.1 min (3 steps) on 16 vCPUs (AMD EPYC), summing to 9.9 min.", "Together these used 2.7 vCPU-hours."]}}